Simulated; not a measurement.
{"formula": "BaZn2Si2O7", "space_group": "Cmcm", "property": "phonon spectrum", "method": {"name": "harmonic phonons by finite displacements in r²SCAN", "program": "The DFT code for the forces and phonopy 4.13 for the interpolation, with our own scripts for the force constants and sums", "known_error": "In our tests of r²SCAN on insulators without moments, the highest optical frequency at Γ, without any longitudinal shift, was typically 1.3% from the measured one (91 crystals) and the entropy at 298 K 1.2% (62), with nine in ten within about 6 and 4%, but one soft polar mode was 30% too low."}, "notes": ["The force constants are from frozen waves at 6 distinct wavevectors, on a superlattice that is at least 13 Å across.", "The LO–TO splitting is from Born charges and ε∞ found by perturbation theory with r²SCAN.", "The optical frequencies at Γ are without the shift of the longitudinal modes.", "The sums over the modes are given whether or not the crystal survives to each temperature, and leave out anharmonicity and thermal expansion.", "An instability between the calculated wavevectors could be missed, as could a weak one to a uniform strain.", "The Debye temperature is that of a Debye spectrum with the same mean frequency, and can lie far from the usual one, which rests on the sound waves.", "The dispersion's lines are in the reciprocal axes of the conventional cell, and run from Γ up to the wave that doubles the primitive cell. A point with * is interpolated, which is least sure for the lowest branches, and can make a real mode imaginary. At ζ = 0 the longitudinal modes have their shift for that direction.", "Wavevectors q are in the reciprocal axes of the conventional cell.", "The remaining notes are on the crystal's structure and ground state.", "The gap in r²SCAN is typically 20 to 30% too narrow, by our tests."], "values": {"has_imaginary_modes": false, "highest_frequency_cm-1": 1064, "optical_frequencies_at_gamma_cm-1": [62, 64, 75, 75, 77, 82, 95, 105, 113, 116, 122, 133, 141, 147, 157, 159, 163, 164, 169, 184, 186, 200, 200, 244, 270, 271, 278, 282, 282, 287, 297, 299, 313, 335, 343, 398, 407, 437, 445, 447, 455, 468, 472, 479, 495, 498, 511, 544, 549, 550, 563, 583, 594, 653, 667, 832, 834, 881, 886, 926, 938, 938, 951, 957, 981, 986, 988, 1012, 1028], "highest_longitudinal_frequency_at_gamma_cm-1": 1064, "frequencies_at_zone_boundary_cm-1": {"q = (1/2, 1/2, 0)": [46, 48, 63, 65, 72, 73, 87, 90, 98, 105, 105, 107, 123, 130, 133, 136, 155, 157, 159, 169, 170, 171, 173, 182, 184, 210, 254, 268, 270, 277, 278, 278, 291, 297, 299, 308, 334, 355, 397, 400, 441, 444, 452, 462, 469, 474, 483, 496, 496, 526, 544, 547, 561, 568, 580, 595, 660, 669, 836, 842, 889, 890, 925, 935, 942, 946, 983, 985, 992, 1016, 1017, 1022], "q = (0, 0, 1/2)": [51, 51, 55, 55, 92, 92, 92, 92, 106, 106, 113, 113, 117, 117, 134, 134, 144, 144, 159, 159, 169, 169, 184, 184, 206, 206, 266, 266, 273, 273, 283, 283, 291, 291, 309, 309, 340, 340, 404, 404, 441, 441, 447, 447, 467, 467, 496, 496, 509, 509, 539, 539, 567, 567, 601, 601, 660, 660, 833, 833, 882, 882, 937, 937, 948, 948, 952, 952, 1008, 1008, 1051, 1051], "q = (1/2, 1/2, 1/2)": [51, 51, 59, 59, 77, 77, 91, 91, 106, 106, 110, 110, 141, 141, 151, 151, 157, 157, 164, 164, 174, 174, 175, 175, 192, 192, 257, 257, 270, 270, 274, 274, 300, 300, 304, 304, 345, 345, 395, 395, 441, 441, 459, 459, 464, 464, 489, 489, 511, 511, 538, 538, 567, 567, 600, 600, 664, 664, 838, 838, 887, 887, 934, 934, 939, 939, 954, 954, 1015, 1015, 1041, 1041], "q = (1, 0, 0)": [55, 57, 68, 70, 76, 77, 78, 81, 89, 94, 110, 111, 127, 141, 146, 148, 151, 156, 160, 162, 164, 171, 173, 183, 190, 199, 240, 259, 269, 273, 274, 282, 297, 301, 308, 309, 357, 358, 385, 389, 438, 451, 452, 462, 466, 483, 486, 489, 495, 537, 538, 556, 556, 569, 578, 597, 659, 671, 832, 869, 889, 912, 924, 928, 937, 949, 977, 980, 988, 1007, 1016, 1023], "q = (1, 0, 1/2)": [58, 58, 62, 62, 88, 88, 100, 100, 102, 102, 116, 116, 126, 126, 146, 146, 146, 146, 157, 157, 179, 179, 183, 183, 194, 194, 253, 253, 273, 273, 278, 278, 301, 301, 311, 311, 350, 350, 387, 387, 439, 439, 458, 458, 471, 471, 486, 486, 515, 515, 539, 539, 566, 566, 597, 597, 664, 664, 844, 844, 893, 893, 923, 923, 941, 941, 968, 968, 1021, 1021, 1025, 1025]}, "dispersion_cm-1": {"(ζ, 0, 0)": {"ζ = 0": [0, 0, 0, 62, 64, 75, 75, 77, 82, 95, 113, 116, 118, 122, 133, 141, 147, 157, 159, 164, 169, 178, 184, 186, 200, 200, 244, 270, 271, 278, 282, 287, 297, 299, 305, 313, 335, 343, 404, 407, 438, 445, 447, 455, 468, 472, 479, 495, 511, 544, 549, 550, 560, 563, 583, 594, 653, 667, 834, 880, 881, 886, 926, 938, 951, 957, 973, 981, 986, 995, 1012, 1028], "ζ = 1/2*": [36, 44, 67, 67, 69, 71, 72, 80, 92, 100, 103, 108, 113, 136, 142, 143, 150, 155, 158, 165, 167, 172, 177, 180, 196, 200, 252, 271, 272, 274, 276, 278, 294, 299, 303, 314, 347, 348, 398, 399, 442, 443, 448, 464, 466, 468, 485, 495, 503, 540, 543, 553, 558, 566, 580, 596, 656, 669, 833, 873, 885, 899, 927, 935, 944, 951, 977, 980, 987, 1001, 1014, 1026], "ζ = 1": [55, 57, 68, 70, 76, 77, 78, 81, 89, 94, 110, 111, 127, 141, 146, 148, 151, 156, 160, 162, 164, 171, 173, 183, 190, 199, 240, 259, 269, 273, 274, 282, 297, 301, 308, 309, 357, 358, 385, 389, 438, 451, 452, 462, 466, 483, 486, 489, 495, 537, 538, 556, 556, 569, 578, 597, 659, 671, 832, 869, 889, 912, 924, 928, 937, 949, 977, 980, 988, 1007, 1016, 1023]}, "(0, ζ, 0)": {"ζ = 0": [0, 0, 0, 62, 64, 75, 77, 82, 95, 98, 105, 113, 116, 122, 133, 141, 147, 157, 159, 163, 169, 184, 186, 188, 200, 205, 244, 270, 271, 278, 282, 282, 287, 297, 313, 315, 335, 349, 398, 407, 437, 445, 447, 455, 468, 479, 495, 498, 498, 511, 544, 549, 554, 563, 583, 594, 665, 667, 832, 834, 886, 888, 926, 938, 938, 957, 981, 986, 988, 1012, 1026, 1028], "ζ = 1/2*": [44, 55, 63, 69, 71, 72, 77, 94, 95, 102, 112, 114, 116, 117, 143, 146, 148, 151, 157, 169, 173, 175, 178, 178, 188, 209, 254, 258, 268, 275, 281, 282, 290, 298, 303, 308, 340, 356, 390, 400, 436, 447, 451, 465, 466, 470, 495, 495, 496, 515, 544, 545, 564, 568, 579, 595, 662, 670, 833, 844, 888, 893, 923, 935, 938, 953, 983, 985, 988, 1017, 1019, 1022], "ζ = 1": [55, 57, 68, 70, 76, 77, 78, 81, 89, 94, 110, 111, 127, 141, 146, 148, 151, 156, 160, 162, 164, 171, 173, 183, 190, 199, 240, 259, 269, 273, 274, 282, 297, 301, 308, 309, 357, 358, 385, 389, 438, 451, 452, 462, 466, 483, 486, 489, 495, 537, 538, 556, 556, 569, 578, 597, 659, 671, 832, 869, 889, 912, 924, 928, 937, 949, 977, 980, 988, 1007, 1016, 1023]}, "(0, 0, ζ)": {"ζ = 0": [0, 0, 0, 62, 64, 75, 75, 77, 88, 95, 105, 116, 116, 122, 133, 141, 147, 159, 163, 164, 169, 177, 184, 186, 200, 200, 259, 270, 271, 278, 282, 287, 297, 299, 305, 313, 335, 343, 398, 407, 437, 445, 447, 455, 472, 477, 479, 495, 498, 511, 544, 549, 550, 583, 594, 599, 653, 667, 832, 834, 881, 886, 926, 938, 938, 951, 957, 986, 988, 1012, 1028, 1064], "ζ = 1/4*": [32, 43, 56, 60, 76, 79, 80, 89, 95, 98, 108, 114, 114, 126, 131, 137, 140, 160, 162, 162, 168, 171, 184, 186, 197, 207, 262, 269, 271, 279, 279, 287, 295, 295, 301, 316, 336, 342, 400, 406, 438, 445, 445, 452, 468, 470, 491, 495, 497, 516, 542, 546, 552, 579, 598, 600, 655, 665, 832, 834, 881, 884, 931, 937, 938, 951, 955, 968, 1000, 1011, 1036, 1061], "ζ = 1/2": [51, 51, 55, 55, 92, 92, 92, 92, 106, 106, 113, 113, 117, 117, 134, 134, 144, 144, 159, 159, 169, 169, 184, 184, 206, 206, 266, 266, 273, 273, 283, 283, 291, 291, 309, 309, 340, 340, 404, 404, 441, 441, 447, 447, 467, 467, 496, 496, 509, 509, 539, 539, 567, 567, 601, 601, 660, 660, 833, 833, 882, 882, 937, 937, 948, 948, 952, 952, 1008, 1008, 1051, 1051]}}, "density_of_states": {"bin_width_cm-1": 100, "percent_of_modes": [13, 23, 12, 8, 12, 11, 3, 0, 5, 9, 5]}, "mean_frequency_cm-1": 420, "mean_frequency_by_element_cm-1": {"Ba": 91, "Zn": 187, "Si": 587, "O": 486}, "debye_temperature_of_the_mean_frequency_K": 806, "widest_gap_cm-1": 161, "branch_groups": [{"branches": 26, "range_cm-1": [0, 210], "kinetic_energy_percent": {"O": 35, "Zn": 35, "Ba": 23}}, {"branches": 10, "range_cm-1": [240, 316], "kinetic_energy_percent": {"O": 64, "Zn": 19, "Si": 16}}, {"branches": 2, "range_cm-1": [334, 358], "kinetic_energy_percent": {"O": 84, "Zn": 11}}, {"branches": 2, "range_cm-1": [384, 407], "kinetic_energy_percent": {"O": 72, "Si": 23}}, {"branches": 16, "range_cm-1": [436, 602], "kinetic_energy_percent": {"O": 79, "Si": 17}}, {"branches": 2, "range_cm-1": [653, 671], "kinetic_energy_percent": {"O": 54, "Si": 45}}, {"branches": 4, "range_cm-1": [832, 912], "kinetic_energy_percent": {"O": 75, "Si": 25}}, {"branches": 10, "range_cm-1": [921, 1064], "kinetic_energy_percent": {"O": 66, "Si": 34}}], "zero_point_energy_meV_per_atom": 78.1, "vibrational_free_energy_meV_per_atom": {"50 K": 78, "100 K": 76, "200 K": 65, "298 K": 48, "600 K": -39, "1000 K": -207}, "vibrational_entropy_J_per_K_mol_atoms": {"50 K": 2.0, "100 K": 6.1, "200 K": 13.8, "298 K": 20.1, "600 K": 34.2, "1000 K": 46.0}, "isochoric_heat_capacity_J_per_K_mol_atoms": {"50 K": 3.8, "100 K": 8.3, "200 K": 14.1, "298 K": 17.6, "600 K": 22.2, "1000 K": 23.9}, "isochoric_specific_heat_at_298_K_J_per_g_K": 0.484, "mean_on_site_force_constant_N_per_m": {"Ba": 91, "Zn": 183, "Si": 740, "O": 301}, "rms_displacement_along_one_axis_at_298_K_Å": {"Ba": 0.106, "Zn": 0.092, "Si": 0.081, "O": 0.106}, "rms_displacement_along_one_axis_at_0_K_Å": {"Ba": 0.041, "Zn": 0.043, "Si": 0.043, "O": 0.06}, "rms_displacement_by_axis_at_298_K_Å": {"Ba": {"a": 0.108, "b": 0.119, "c": 0.088}, "Zn": {"a": 0.088, "b": 0.1, "c": 0.086}, "Si": {"a": 0.073, "b": 0.086, "c": 0.084}, "O": {"a": 0.102, "b": 0.112, "c": 0.104}}}, "structure": {"cell": {"a": 12.96, "b": 7.838, "c": 6.625}, "sites": [["Ba", "4c", 0, 0.2335, 0.25], ["Zn", "8e", 0.2747, 0, 0], ["Si", "8g", 0.1187, 0.7962, 0.25], ["O", "4c", 0, 0.881, 0.25], ["O", "8g", 0.1929, 0.9663, 0.25], ["O", "16h", 0.1317, 0.3104, 0.5445]], "relaxed_in": "r²SCAN", "starting_structure": "a calculated one from the Materials Project"}, "ground_state": {"method": "r²SCAN", "program": "dft", "energy_above_hull_meV_per_atom": 0, "magnetic_order": "none"}, "notes_on_the_results": {"notes": ["The zone's boundary is listed only where a wave doubles the cell. The softest mode there has 58% of its kinetic energy on Ba, 22% on Zn and 13% on O. Ba moves furthest.", "The remaining notes are on the crystal's structure and ground state.", "The crystal's relaxation began in space group Cmc2_1 with 24 atoms in the primitive cell, and ended within 0.03 Å of the higher symmetry of space group Cmcm."]}, "run_times": {"this_property": ["r²SCAN single point (24 atoms, 48 k-points): 30 s on 4 vCPUs (AMD EPYC).", "r²SCAN single point, 92 runs: from 10 s (24 atoms, 48 k-points) to 28 s (48 atoms, 24 k-points) on 16 vCPUs (AMD EPYC), summing to 29 min.", "r²SCAN DFPT permittivity and Born charges with their ground state (24 atoms, 36 k-points, further k-points of its own for the field's response): 21 s on 16 vCPUs (AMD EPYC).", "phonopy, phonon spectrum and thermal properties from given force constants (24 atoms): 4 s on 4 vCPUs (AMD EPYC).", "phonopy, phonon density of states from given force constants (24 atoms): 2 s on 4 vCPUs (AMD EPYC).", "phonopy, phonon dispersion from given force constants (24 atoms): 2 s on 4 vCPUs (AMD EPYC).", "Together these used 8.0 vCPU-hours."]}}